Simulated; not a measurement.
{"formula": "La3MoO7", "space_group": "Cmcm", "property": "altermagnetism and spin splitting", "method": {"name": "r²SCAN+U (U = 2.7 eV on Mo)", "program": "dft", "known_error": "Its classing of a given order agreed with a second analysis for all 137 antiferromagnets in our tests, so it is as sure as the calculated order and structure."}, "notes": ["The remaining notes are on the crystal's structure and ground state.", "The gap in r²SCAN+U may be too narrow, but a U on Mo or W can also open a gap in a crystal that is really a metal.", "r²SCAN+U can choose the wrong magnetic order, or give one to a crystal that really has none.", "A U can give moments to a compound with one d electron that really has none, as it does the metal SrVO₃, and VO₂, whose ions really pair."], "values": {"is_altermagnet": false, "largest_spin_moment_within_a_sphere_μB": 0.55}, "structure": {"cell": {"a": 7.719, "b": 10.992, "c": 7.814}, "sites": [["La", "4a", 0, 0, 0], ["La", "8g", 0.2332, 0.2674, 0.25], ["Mo", "4b", 0, 0.5, 0], ["O", "4c", 0, 0.133, 0.25], ["O", "4c", 0, 0.4411, 0.25], ["O", "4c", 0, 0.871, 0.25], ["O", "16h", 0.189, 0.3812, 0.527]], "relaxed_in": "r²SCAN+U (U = 2.7 eV on Mo)", "starting_structure": "a calculated one from the Alexandria database"}, "ground_state": {"method": "r²SCAN+U", "program": "dft", "energy_above_hull_meV_per_atom": 19, "magnetic_order": "antiferromagnetic"}, "notes_on_the_results": {"notes": ["In the calculated order, spins are opposed in all of the Mo–Mo pairs at 3.91 Å. The real crystal's pattern can be another.", "It isn't an altermagnet, since a translation takes one spin's atoms to the other's, which makes the two spins' bands the same at every k-point. Of the orders that were searched, the best altermagnet lies 0.5 meV per Mo higher. That compares the best order of each sort on the structure and k-points of the search's rougher runs, and so leaves out what each gains by relaxing.", "The remaining notes are on the crystal's structure and ground state.", "The crystal lies 19 meV per atom above another structure of this formula, one from the Materials Project in space group P2_12_12_1."]}}